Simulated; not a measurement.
{"material": "amorphous Ge₄₂As₂₀S₃₈", "family": "selector and phase-change alloys", "design": {"base": "Ge", "second": "S", "second_percent": 38, "third": "As", "third_percent": 20, "fourth": null, "fourth_percent": 0}, "nominal_atomic_percent": {"As": 20.0, "Ge": 42.0, "S": 38.0}, "method": "One cell of this glass, which learned potentials quenched from the melt and DFT then relaxed. One cell's values scatter about the glass's. The melts were cooled under a load, which was chosen to bring six trial glasses near their measured densities. So fast a quench leaves more disorder than a real glass has, and the composition may really crystallise or unmix. VASP then calculated the cells in r²SCAN+rVV10 at one k-point, without spin. A cell counts as relaxed if no force is over 0.15 eV/Å. A learned potential proposes how the ions follow a strain or a field, and directions in which it slides are pinned. That can leave one cell's modulus a fifth too high. The moduli are Voigt's averages, an upper bound. Neighbours are counted within 0.4 Å of the sum of their covalent radii but not across four-membered rings, and their means are over the atoms. The mean bond length averages each kind of bond's median. The formation energy is from the elements' crystals and molecules, whose runs had their own cutoff and k-meshes, with no correction. The electrons' responses are plain r²SCAN's. The spectrum is of independent electrons on a finer mesh, with the empty bands raised by HSE06's shift. Tauc's line is fitted where α is 100,000 to 400,000 per cm. The index is at 1550 nm, from that spectrum alone. The index leaves out the defects' absorption, below the Tauc gap or under 0.25 eV in r²SCAN. A nearly gapless cell's index can be a fifth from the others'.", "check_against_measurements": {"summary": "Against measurements on chalcogenide films and glasses, this method's mean error, and its root-mean-square error in a change, were: density 3% low and 4% (32 cases, and 1 with no value); Young's modulus 14% low and 20% (32 cases); index 7% high and 11% (18 cases); dielectric constant κ 4% high and 24% (8 cases, and 2 with no value); Tauc gap 22% low and 29% (27 cases). Over amorphous materials of all sorts, they were 1% high and 2% for 50 bond lengths, and 1% high and 13% for 53 coordination numbers. Between like materials the Tauc gap did no better than predicting no change. There were too few cases to judge dielectric constant κ. No formation energy or thermal conductivity was compared.", "properties": {"density": {"bar": "met", "least_change_taken_as_resolved": "10%"}, "Young's modulus": {"bar": "missed, with an error in a change of 20%, against a bar of 13% and 44% for predicting no change", "least_change_taken_as_resolved": "22%"}, "refractive index": {"bar": "missed, with an error in a change of 11%, against a bar of 3.5% and 22% for predicting no change", "least_change_taken_as_resolved": "13%"}, "mean bond length": {"bar": "missed, with an error in a change of 2.7% among films, against a bar of 2% and 22% for predicting no change", "least_change_taken_as_resolved": "4%"}, "mean coordination number": {"bar": "missed, with an error in a change of 13% (15% among films), against a bar of 10% and 69% for predicting no change", "least_change_taken_as_resolved": "17%"}}, "failed": {"Tauc gap, between like materials": "an error in a change of 29%, against a bar of 9% and 24% for predicting no change"}}, "atoms_in_the_cell": {"As": 20, "Ge": 42, "S": 38}, "density_g_per_cm3": 4.04, "youngs_modulus_gpa": 40.884, "mean_coordination": 3.0, "mean_bond_length_angstrom": 2.383, "formation_energy_ev_per_atom": -0.089, "static_dielectric_constant": 17.259, "refractive_index": 3.456, "tauc_gap_ev": 0.887, "bulk_modulus_gpa": 28.024, "shear_modulus_gpa": 16.264, "electronic_dielectric_constant": 10.654, "hse06_gap_between_levels_at_gamma_ev": 0.957, "failures": [], "structure_from_the_learned_potential": {"cubic_cell_side_angstrom": 13.371, "positions_angstrom": {"As": [[13.339, 0.759, 4.285], [2.149, 8.938, 8.156], [9.976, 9.611, 11.814], [8.027, 8.591, 9.468], [1.411, 10.262, 6.232], [9.419, 11.928, 12.46], [3.574, 5.216, 4.009], [1.853, 4.029, 5.255], [12.273, 6.144, 5.989], [8.031, 12.937, 8.769], [12.289, 8.259, 4.717], [3.267, 13.095, 5.268], [8.178, 11.288, 1.143], [1.352, 8.672, 4.324], [13.231, 4.868, 4.016], [10.351, 6.642, 0.452], [0.682, 10.118, 11.208], [12.295, 10.025, 6.507], [11.9, 8.478, 8.362], [9.821, 10.125, 2.615]], "Ge": [[2.276, 12.021, 1.8], [6.043, 7.317, 8.847], [7.579, 10.575, 8.044], [11.959, 2.741, 3.955], [13.154, 11.29, 1.947], [2.199, 1.763, 4.305], [6.268, 6.41, 1.252], [7.903, 0.293, 1.746], [9.785, 6.048, 5.856], [2.026, 11.09, 9.353], [7.392, 12.498, 11.111], [5.545, 0.525, 5.811], [12.803, 0.378, 10.327], [12.841, 4.931, 11.123], [5.356, 6.766, 11.179], [1.173, 3.554, 1.539], [9.964, 3.599, 11.687], [1.492, 7.221, 12.586], [4.515, 8.822, 7.552], [0.914, 13.188, 8.458], [9.536, 8.096, 7.544], [0.553, 2.645, 10.778], [4.233, 12.331, 9.94], [10.844, 3.374, 8.536], [2.345, 6.561, 2.224], [5.112, 4.018, 7.188], [9.987, 2.142, 5.325], [7.981, 1.16, 4.108], [2.817, 7.005, 5.465], [0.315, 12.327, 12.066], [12.789, 0.779, 6.685], [6.543, 1.146, 12.473], [10.961, 9.067, 0.668], [8.828, 5.261, 3.488], [4.849, 9.412, 0.184], [3.186, 2.757, 9.723], [1.605, 5.695, 7.368], [5.711, 0.372, 8.346], [2.144, 0.158, 13.111], [11.799, 10.193, 10.183], [9.638, 3.808, 1.321], [6.353, 3.646, 12.39]], "S": [[6.962, 7.33, 12.689], [11.443, 11.489, 3.419], [10.897, 5.88, 2.527], [9.317, 3.842, 6.863], [0.841, 2.091, 13.044], [12.817, 2.976, 7.579], [6.222, 4.182, 1.242], [4.472, 7.631, 1.895], [8.747, 1.541, 0.008], [5.695, 11.015, 11.092], [1.043, 6.348, 10.45], [11.142, 2.222, 1.961], [7.744, 7.137, 2.752], [4.676, 8.265, 5.433], [2.586, 1.258, 7.951], [10.01, 1.944, 9.96], [10.562, 0.389, 6.588], [2.49, 5.12, 0.392], [8.825, 9.867, 6.282], [6.754, 5.641, 7.61], [11.244, 12.261, 9.448], [5.399, 10.869, 7.448], [3.714, 8.199, 11.704], [6.202, 2.39, 4.664], [3.467, 4.974, 8.552], [2.7, 10.326, 0.445], [5.751, 0.485, 1.091], [12.421, 5.888, 13.163], [7.279, 12.624, 5.088], [3.809, 0.637, 11.583], [3.837, 11.944, 3.391], [13.11, 9.162, 1.188], [4.588, 4.676, 11.503], [10.95, 5.284, 9.788], [2.976, 2.236, 2.283], [12.227, 12.548, 0.359], [7.958, 4.51, 11.132], [5.665, 2.486, 9.147]]}}, "structure_relaxed_by_dft": {"cubic_cell_side_angstrom": 13.333, "positions_angstrom": {"As": [[13.316, 0.739, 4.291], [2.128, 8.912, 8.132], [9.941, 9.592, 11.779], [8.062, 8.553, 9.373], [1.416, 10.216, 6.158], [9.494, 11.945, 12.352], [3.574, 5.182, 3.933], [1.908, 4.024, 5.323], [12.274, 6.139, 5.994], [7.995, 12.904, 8.734], [12.217, 8.229, 4.635], [3.244, 13.04, 5.283], [8.22, 11.27, 1.056], [1.315, 8.672, 4.213], [13.283, 4.851, 4.022], [10.428, 6.61, 0.372], [0.657, 10.103, 11.232], [12.269, 10.009, 6.453], [11.9, 8.375, 8.273], [9.776, 10.081, 2.602]], "Ge": [[2.257, 11.981, 1.784], [6.037, 7.306, 8.817], [7.572, 10.552, 7.997], [11.992, 2.75, 3.963], [13.117, 11.277, 1.947], [2.202, 1.76, 4.339], [6.213, 6.345, 1.296], [7.881, 0.294, 1.726], [9.817, 6.002, 5.835], [1.997, 11.076, 9.342], [7.394, 12.449, 11.07], [5.518, 0.518, 5.824], [12.647, 0.408, 10.253], [12.89, 4.929, 11.067], [5.382, 6.763, 11.162], [1.207, 3.517, 1.616], [9.98, 3.485, 11.692], [1.496, 7.155, 12.663], [4.497, 8.781, 7.523], [0.921, 13.182, 8.462], [9.522, 8.088, 7.44], [0.588, 2.601, 10.832], [4.188, 12.332, 9.91], [10.807, 3.316, 8.503], [2.277, 6.517, 2.187], [5.022, 4.072, 7.153], [9.991, 2.145, 5.279], [7.972, 1.185, 4.088], [2.807, 7.0, 5.377], [0.233, 12.34, 12.009], [12.748, 0.731, 6.686], [6.591, 1.159, 12.395], [10.948, 9.049, 0.649], [8.797, 5.246, 3.569], [4.845, 9.419, 0.153], [3.139, 2.76, 9.704], [1.615, 5.88, 7.387], [5.678, 0.402, 8.334], [2.075, 0.169, 13.074], [11.786, 10.085, 10.117], [9.622, 3.878, 1.409], [6.356, 3.639, 12.361]], "S": [[6.985, 7.267, 12.722], [11.432, 11.382, 3.467], [10.855, 5.924, 2.498], [9.276, 3.814, 6.852], [0.704, 2.052, 13.113], [12.805, 2.93, 7.598], [6.127, 4.118, 1.26], [4.415, 7.595, 1.851], [8.744, 1.556, 0.008], [5.641, 11.01, 11.078], [0.965, 6.515, 10.457], [11.085, 2.241, 1.987], [7.534, 7.032, 2.964], [4.679, 8.259, 5.387], [2.551, 1.317, 7.858], [9.9, 1.874, 9.872], [10.52, 0.368, 6.542], [2.47, 5.034, 0.352], [8.815, 9.88, 6.213], [6.718, 5.644, 7.53], [11.212, 12.113, 9.299], [5.398, 10.833, 7.412], [3.718, 8.195, 11.656], [6.217, 2.421, 4.752], [3.444, 5.08, 8.577], [2.678, 10.275, 0.438], [5.736, 0.458, 1.03], [12.464, 5.655, 13.224], [7.221, 12.579, 5.014], [3.728, 0.672, 11.538], [3.847, 11.986, 3.35], [13.093, 9.152, 1.153], [4.614, 4.674, 11.45], [10.941, 5.202, 9.8], [2.995, 2.164, 2.305], [12.118, 12.546, 0.405], [8.003, 4.511, 11.175], [5.642, 2.518, 9.095]]}}, "run_times": ["melt and quench on a learned NEP in LAMMPS, and an anneal on PET-MAD-S 1.6, 6 runs (100 atoms): 1,179 to 1,339 s each on 4 vCPUs (AMD EPYC).", "r²SCAN+rVV10 relaxation in VASP, 6 runs (100 atoms): 351 to 1,205 s each on 16 vCPUs (AMD EPYC, Intel Xeon).", "r²SCAN response to a field in VASP, 4 runs (100 atoms): 1,543 to 3,035 s each on 16 vCPUs (AMD EPYC).", "r²SCAN+rVV10 force constants in VASP, 4 runs (100 atoms): 435 to 649 s each on 16 vCPUs (AMD EPYC).", "r²SCAN+rVV10 elastic constants in VASP, 6 runs (100 atoms): 647 to 1,105 s each on 16 vCPUs (AMD EPYC, Intel Xeon).", "HSE06 levels in VASP, 4 runs (100 atoms): 96 to 197 s each on 16 vCPUs (AMD EPYC, Intel Xeon).", "r²SCAN optical spectrum in VASP, 4 runs (100 atoms): 404 to 761 s each on 16 vCPUs (AMD EPYC)."]}